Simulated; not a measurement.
{"formula": "K3Ca2RuO6", "space_group": "C2/m", "property": "relaxed structure and formation energy", "method": {"name": "r²SCAN", "program": "dft", "known_error": "On oxides and halides in our tests, it missed measured formation enthalpies by 0.07 eV per atom and volumes by 1% on average. Its competing phases and elements may have used any of our builds. Put on one zero, their energies agreed within 0.13 meV per atom in nine of ten, but about one magnetic run in fifty ended in another state."}, "notes": ["A learned potential took the relaxation's first steps, and DFT finished it. No distortion of lower symmetry was looked for, except any that an order of spins or orbitals brings, so the crystal may be unstable against one.", "The hull is built from a list of measured and predicted phases of these elements, in the same method. Most of those were relaxed by a learned potential and then loosely by DFT, which in a few left the potential's cell as it was.", "In our tests the cohesive energies of 22 transition metals missed by 0.4 eV per atom on average, and a compound carries its elements' errors in proportion.", "A label such as K1 counts that element's sites, in the structure's order.", "The formation energy is relative to bcc K, fcc Ca, hcp Ru and O₂ molecules.", "Our list of phases has no other structure of this formula, so none was compared.", "Its gap is called direct or indirect in the zone of the magnetic cell, which is twice as large as the crystal's primitive cell and folds its bands.", "The calculation leaves out spin–orbit coupling, which is strong on Ru, and can change or remove the moments, and with them the order and any gap.", "r²SCAN can choose the wrong magnetic order, or give one to a crystal that really has none."], "caution": "Some of these results are doubtful; see the notes after them.", "values": {"formation_energy_eV_per_atom": -2.089, "energy_above_hull_meV_per_atom": 0, "cohesive_energy_eV_per_atom": 4.59, "band_gap_eV": 1.74, "gap_is_direct": false, "least_direct_gap_eV": 1.75, "density_g_per_cm3": 3.74, "volume_Å3_per_atom": 14.61, "magnetic_order": "antiferromagnetic", "kind_of_order_is_decided_in_this_method": true, "net_moment_μB_per_formula_unit": 0.0, "dimensions_of_bonding": 3, "is_polar": false, "nearest_neighbours_Å": {"Ru–O": 2.01, "Ca–O": 2.35, "K–O": 2.63}, "neighbours": {"K1": "6 O (4 at 2.63 and 2 at 2.91 Å)", "K2": "6 O (4 at 2.64 and 2 at 2.89 Å)", "Ca": "6 O at 2.35 Å [CaO₆ octahedron, angles 73 to 99°]", "Ru": "6 O at 2.01 Å [RuO₆ octahedron]", "O1": "1 Ru at 2.01 Å, 2 Ca at 2.35 Å and 3 K (2 at 2.64 and 1 at 2.91 Å)", "O2": "1 Ru at 2.01 Å, 2 Ca at 2.35 Å and 3 K (1 at 2.63, 1 at 2.64 and 1 at 2.89 Å)"}, "shortest_distances_of_other_pairs_Å": {"K–K": 3.32, "Ca–Ca": 3.33, "Ca–Ru": 3.34, "K–Ca": 3.59, "K–Ru": 3.59}, "lowest_mixture_of_other_formulas": [{"formula": "K3RuO4", "space_group": "P-1", "share_of_atoms": 0.667, "formation_energy_eV_per_atom": -1.488, "structure_is_by_analogy": true}, {"formula": "CaO", "space_group": "Fm-3m", "share_of_atoms": 0.333, "formation_energy_eV_per_atom": -3.219, "structure_is_from": "the Materials Project"}], "energy_above_that_mixture_meV_per_atom": -24}, "structure": {"cell": {"a": 5.783, "b": 10.006, "c": 6.364, "beta": 107.72}, "sites": [["K", "2a", 0, 0, 0], ["K", "4g", 0, 0.3317, 0], ["Ca", "4h", 0, 0.1666, 0.5], ["Ru", "2d", 0, 0.5, 0.5], ["O", "4i", 0.274, 0, 0.6848], ["O", "8j", 0.2059, 0.3558, 0.6843]], "relaxed_in": "r²SCAN", "before_relaxation": {"source": "a calculated one from the Alexandria database", "space_group": "C2/m", "cell": {"a": 5.857, "b": 10.136, "c": 6.435, "beta": 107.78}, "sites": [["K", "2a", 0, 0, 0], ["K", "4g", 0, 0.3331, 0], ["Ca", "4h", 0, 0.1666, 0.5], ["Ru", "2d", 0, 0.5, 0.5], ["O", "4i", 0.2724, 0, 0.6846], ["O", "8j", 0.2068, 0.3551, 0.6848]]}}, "notes_on_the_results": {"notes": ["Through its 6 O, Ca shares edges with 3 Ca and 3 Ru. Through its 6 O, Ru shares edges with 6 Ca. That count leaves out K.", "The relaxed crystal is itself among the listed phases, one from Alexandria.", "Without a U, the gap in r²SCAN of a compound with moments on an open d shell can be several times too narrow."]}, "run_times": {"relaxation_and_ground_state": ["The learned potential PET-MAD, first guess at the structure, which DFT may not use (12 atoms): 10 s on 4 vCPUs (Intel Xeon).", "r²SCAN single point, 12 runs: from 5 s (12 atoms, 36 k-points, spin-polarised, light settings) to 52 s (24 atoms, 120 k-points, spin-polarised) on 4 vCPUs, summing to 3.1 min.", "r²SCAN single point, 3 runs (spin-polarised): from 4 s (24 atoms, 18 k-points, light settings) to 10 s (12 atoms, 240 k-points) on 16 vCPUs (AMD EPYC), summing to 18 s.", "r²SCAN relaxation (12 atoms, 63 k-points, spin-polarised, 5 steps): 20 s on 4 vCPUs (Intel Xeon Platinum 8488C).", "r²SCAN single point with band energies, 2 runs (24 atoms, 120 k-points, spin-polarised): 20 s (bands at 34 k-points) and 29 s (bands at 81 k-points) on 16 vCPUs (AMD EPYC).", "r²SCAN single point with band energies (24 atoms, 120 k-points, bands at 69 k-points, spin-polarised): 4 s on one H100 GPU.", "Together these used 32 vCPU-minutes and 4 s of an H100."]}}